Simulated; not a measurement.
{"formula": "Lu0.375Bi0.625VO4", "space_group": "I4_1/amd", "property": "random alloy", "of": {"alloy": "Lu1-xBixVO4", "x": 0.625}, "method": {"name": "r²SCAN on a special quasirandom cell of 96 atoms, at 0 K and without the entropy of mixing; the gap is HSE06's without spin–orbit coupling, self-consistent on one k-point, plus what a dense mesh adds in the end members, and with degenerate band edges averaged", "program": "The DFT code, and icet 4.0 for the arrangement", "known_error": "In our tests on 35 oxides of early transition metals to which it gave over 4 eV, HSE06's gap was always wider than the measured one, mostly an edge of absorption, by 1.0 eV on average; in 15 alloys, mostly of tetrahedral semiconductors, its bowing was 0.2 eV off on average."}, "notes": ["In our tests two codes' mixing energies differed by up to 1.3 meV per atom, which here would be 0.03 eV in the interaction parameter.", "The distances are means over each shared site's 8 nearest atoms.", "The formation energy is relative to rhombohedral Bi, hcp Lu (ferromagnetic in r²SCAN, unlike the real metal; the moments lower that metal by about 25 meV per Lu atom), bcc V and O₂ molecules.", "Coordinates of k are in the reciprocal axes of the conventional cell."], "values": {"band_gap_eV": 4.1, "band_gap_with_spin_orbit_eV": 3.92, "gap_type": "direct", "valence_top_at": "near k = (0, 0, 0.67)", "conduction_bottom_at": "near k = (0, 0, 0.67)", "gaps_to_the_conduction_edge_at_other_points_eV": {"Γ": 4.18}, "bowing_at_this_x_eV": 1.52, "end_members_gaps_in_this_structure_eV": {"LuVO4": 4.48, "BiVO4": 3.75}, "mixing_energy_meV_per_atom": 6.8, "interaction_parameter_eV_per_shared_site": 0.174, "formation_energy_eV_per_atom": -2.533, "density_g_per_cm3": 6.28, "volume_Å3_per_atom": 13.72, "volume_above_vegards_law_percent": 0.0, "mean_nearest_neighbour_distances_Å": {"Lu–O": 2.35, "Bi–O": 2.43}}, "structure": {"origin_choice": 2, "cell": {"a": 7.196, "c": 6.359}, "sites": [[{"Lu": 0.375, "Bi": 0.625}, "4a", 0, 0.75, 0.125], ["V", "4b", 0, 0.25, 0.375], ["O", "16h", 0, 0.0668, 0.2035]], "relaxed_in": "r²SCAN", "starting_structure": "one between the relaxed LuVO4 and BiVO4, both begun in the structure of LuVO4, which is a measured one from the Crystallography Open Database"}, "ground_state": {"method": "r²SCAN", "program": "dft", "energy_above_hull_meV_per_atom": 7}, "notes_on_the_results": {"notes": ["The gap with spin–orbit coupling is HSE06's, less the 0.18 eV that the coupling takes from r²SCAN's gap in this cell.", "The bowing is of the gap near k = (0, 0, 0.67), which is 5.64 eV in LuVO4 and 3.75 in BiVO4.", "The structure is the supercell's average, in LuVO4's symmetry, and the atoms lie up to 0.11 Å from its sites. A learned potential took the relaxation's first steps, and DFT finished it."]}, "run_times": {"this_property": ["r²SCAN single point, 2 runs (12 atoms): 7 s (4×4×4 k-mesh, spin-polarised) and 7 s (256 k-points) on 4 vCPUs.", "r²SCAN relaxation (12 atoms, 4×4×4 k-mesh, 5 steps): 8 s on 4 vCPUs (AMD EPYC 9R45).", "r²SCAN single point with band energies, 2 runs (12 atoms, 4×4×4 k-mesh): 4 s (bands at 4 k-points) and 6 s (bands at 60 k-points) on 4 vCPUs (AMD EPYC).", "The learned potential PET-OMat, first guess at the structure, which DFT may not use (12 atoms): 10 s on 4 vCPUs (AMD EPYC).", "r²SCAN single point, 5 runs (12 atoms): from 6 s (4×4×4 k-mesh) to 9 s (6×6×6 k-mesh) on 4 vCPUs (AMD EPYC), summing to 38 s.", "r²SCAN relaxation, 3 runs (12 atoms): from 8 s (32 k-points, 2 steps) to 11 s (45 k-points, 7 steps) on 4 vCPUs (AMD EPYC), summing to 29 s.", "r²SCAN relaxation (96 atoms, 2×2×2 k-mesh, 4 steps): 64 s on 16 vCPUs (AMD EPYC).", "r²SCAN single point with band energies, 5 runs (12 atoms): from 5 s (2×2×2 k-mesh, bands at 2 k-points) to 11 s (4×4×4 k-mesh, bands at 61 k-points) on 4 vCPUs (AMD EPYC), summing to 40 s.", "r²SCAN single point with band energies (96 atoms, 1 k-point, bands at 2 k-points): 17 s on 16 vCPUs (AMD EPYC).", "The learned potential PET-MAD, relaxations of the shaken end members, with the choice of their supercell (96 atoms): 59 s on 4 vCPUs (AMD EPYC).", "HSE06 single point with band energies, 4 runs (12 atoms, bands at 2 k-points): from 11 s (32 k-points) to 14 s (2×2×2 k-mesh) on 16 vCPUs (AMD EPYC), summing to 52 s.", "icet and the learned potential PET-MAD, search for a special quasirandom structure, and its relaxation to start DFT from (96 atoms): 32 s on 4 vCPUs (AMD EPYC).", "r²SCAN+SOC single point with band energies, 2 runs (12 atoms, 2×2×2 k-mesh, bands at 2 k-points): 9 to 10 s each on 4 vCPUs (AMD EPYC).", "r²SCAN+SOC single point with band energies (96 atoms, 1 k-point, bands at 1 k-point): 50 s on 16 vCPUs (AMD EPYC).", "HSE06 single point with unfolded bands (96 atoms, 1 k-point, bands at 2 k-points): 20 min on 16 vCPUs (AMD EPYC).", "Together these used 6.4 vCPU-hours.", "Its runs, timed or not, include those on its pure end members."]}}